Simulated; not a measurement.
{"formula": "BaGa2Se2S2", "space_group": "Cccm", "property": "lattice thermal conductivity", "of": {"temperature_K": 600}, "method": {"name": "the phonons' Boltzmann equation with three-phonon, four-phonon and isotope scattering, and wave-like tunnelling between branches, on forces from r²SCAN+rVV10", "program": "The DFT code, phono3py 4.13 and FourPhonon 1.3, with our own scripts for the force constants", "known_error": "In our test of r²SCAN near 300 K on 7 crystals with such strongly damped phonons, it was typically a factor of 1.4 from the measured value, and mostly too low."}, "notes": ["Se and S are ordered here on sites with like surroundings, over which a real sample may mix them at random. The conductivity is the ordered model's. Scattering by disorder is left out, so the disordered alloy's may be several times lower, above all where it mixes unlike masses.", "The conductivity is a mean over directions, for the perfect lattice as it is at 0 K, whether or not that survives to this temperature.", "The force constants were fitted to the forces in 100 randomly displaced supercells, with Born charges found by perturbation theory with r²SCAN.", "The strongest bonds set the cubic forces' share, which says little of a loosely held atom.", "The carriers' medians are weighted by the heat that each mode carries, and that of the free path needn't be the product of the other two. These medians follow whichever modes still carry the heat, so more scattering can raise them.", "The carriers' speed along a direction is only its part that way, and the figures that name no direction are of the mean.", "Branches are counted from the lowest at each wavevector.", "The phonons' mesh has 550 wavevectors, and a listed mode's share of the heat is that of all its equivalent wavevectors together. The modes nearest Γ also stand for the longer waves that the mesh misses, so their shares, and those of the lowest frequencies, depend on the mesh.", "Tunnelling between branches is in the conductivity, and is left out of the shares of the heat and of the medians.", "Wavevectors q are in the reciprocal axes of the conventional cell.", "The remaining notes are on the crystal's structure and ground state.", "The gap in r²SCAN+rVV10 is typically 20 to 30% too narrow, by our tests."], "caution": "Some of these results are doubtful; see the notes after them.", "values": {"conductivity_W_per_m_K": 1.7, "conductivity_by_axis_W_per_m_K": {"a": 2.8, "b": 1.2, "c": 1.0}, "isotopically_pure_conductivity_W_per_m_K": 1.7, "conductivity_in_100_nm_grains_W_per_m_K": 1.3, "conductivity_by_axis_within_one_100_nm_grain_W_per_m_K": {"a": 2.2, "b": 0.93, "c": 0.77}, "frequency_below_which_heat_is_carried_in_100_nm_grains_cm-1": {"50%": 53, "90%": 161}, "percent_of_heat_by_the_lowest_three_branches_in_100_nm_grains": 43, "lattice_thermal_diffusivity_mm2_per_s": 1.1, "isochoric_heat_capacity_MJ_per_m3_K": 1.5, "heat_carriers": {"median_free_path_nm": 13, "median_speed_km_per_s": 1.9, "median_lifetime_ps": 6.8, "percent_of_heat_capacity_that_carries_half_the_heat": 1.6}, "heat_carriers_along_the_best_direction": {"median_speed_km_per_s": 1.7, "median_lifetime_ps": 4.0, "percent_of_heat_capacity_that_carries_half_the_heat": 1.6}, "heat_carriers_along_the_worst_direction": {"median_speed_km_per_s": 1.4, "median_lifetime_ps": 11, "percent_of_heat_capacity_that_carries_half_the_heat": 0.34}, "frequency_below_which_heat_is_carried_cm-1": {"50%": 39, "90%": 151}, "percent_of_heat_by_frequency_cm-1": {"0 to 25": 30, "25 to 50": 30, "50 to 75": 11, "75 to 100": 7, "100 to 125": 7, "125 to 150": 5, "150 to 175": 4, "175 to 200": 0, "200 to 225": 1, "225 to 250": 1, "over 250": 4}, "percent_of_heat_by_branch": {"1": 19, "2": 18, "3": 17, "4": 6, "5": 4, "6": 3, "7 to 42": 33}, "modes_that_carry_the_most_heat": [{"branch": 3, "at": "q = (1/11, 0, 0)", "equivalent_wavevectors": 2, "frequency_cm-1": 23, "speed_km_per_s": 4.4, "lifetime_ps": 57, "percent_of_heat": 4.4}, {"branch": 1, "at": "q = (1/11, 0, 0)", "equivalent_wavevectors": 2, "frequency_cm-1": 8, "speed_km_per_s": 1.6, "lifetime_ps": 280, "percent_of_heat": 2.7}, {"branch": 3, "at": "q = (1/11, 0, 1/5)", "equivalent_wavevectors": 4, "frequency_cm-1": 27, "speed_km_per_s": 3.5, "lifetime_ps": 25, "percent_of_heat": 2.5}, {"branch": 2, "at": "q = (1/11, 1/5, 0)", "equivalent_wavevectors": 4, "frequency_cm-1": 18, "speed_km_per_s": 2.2, "lifetime_ps": 56, "percent_of_heat": 2.4}, {"branch": 1, "at": "q = (0, 0, 1/5)", "equivalent_wavevectors": 2, "frequency_cm-1": 10, "speed_km_per_s": 1.6, "lifetime_ps": 150, "percent_of_heat": 2.0}, {"branch": 3, "at": "q = (0, 1/5, 0)", "equivalent_wavevectors": 2, "frequency_cm-1": 21, "speed_km_per_s": 3.4, "lifetime_ps": 30, "percent_of_heat": 1.8}, {"branch": 2, "at": "q = (1/11, 0, 1/5)", "equivalent_wavevectors": 4, "frequency_cm-1": 18, "speed_km_per_s": 2.3, "lifetime_ps": 39, "percent_of_heat": 1.7}, {"branch": 3, "at": "q = (1/11, 1/5, 0)", "equivalent_wavevectors": 4, "frequency_cm-1": 30, "speed_km_per_s": 3.9, "lifetime_ps": 13, "percent_of_heat": 1.6}], "heat_capacity_weighted_anharmonic_linewidth_percent_of_frequency": 4.2, "cubic_forces_at_classical_thermal_displacements_percent_of_harmonic": 26, "four_phonon_percent_of_heat_carrying_phonons_scattering": 14, "tunnelling_percent_of_conductivity": 9}, "structure": {"cell": {"a": 6.145, "b": 11.006, "c": 11.214}, "sites": [["Ba", "4a", 0, 0, 0.25], ["Ga", "8l", 0.0077, 0.2567, 0], ["Se", "8l", 0.2431, 0.9156, 0], ["S", "8k", 0.25, 0.25, 0.1556]], "relaxed_in": "r²SCAN+rVV10", "starting_structure": "a calculated one, made by putting other elements into a structure from the Materials Project or the Crystallography Open Database and relaxing it with the learned potential PET-OMat"}, "ground_state": {"method": "r²SCAN+rVV10", "program": "dft", "energy_above_hull_meV_per_atom": 11, "magnetic_order": "none"}, "notes_on_the_results": {"notes": ["The conductivity would be 16% higher without four-phonon scattering, and 1% lower in the relaxation-time approximation.", "Our own correction for the longest sound waves, which phono3py's mesh samples poorly, gives 10% of the conductivity.", "The grains' walls are taken to scatter every phonon. The conductivity in grains includes 0.15 W/(m K) of tunnelling, which was calculated again with the walls' scattering added to the modes' widths. The values by axis within one grain include tunnelling.", "Tunnelling isn't calculated again for the mean values without four-phonon scattering and with one isotope of each element, but is held at 0.15 W/(m K).", "By the fitted force constants, the lowest optical mode at Γ is 34 cm⁻¹, with 78% of its kinetic energy on Ba and 18% on Se; and the lowest mode of the waves that double the cell, at q = (0, 0, 1/2), is 23 cm⁻¹, moving the atoms mostly along a, with 38% of its kinetic energy on Ba, 29% on Se, 22% on Ga and 10% on S. Under 40 cm⁻¹ the fit can be off by tens of cm⁻¹, and can hide a weak instability. A mode can be low because its atoms are heavy, so these shares needn't show which atom is held most loosely.", "At 600 K its phonons are strongly damped. Heat then also shifts their frequencies, which is left out, and can change the value by a third or more.", "A separate calculation of its harmonic spectrum, by frozen waves, found no imaginary mode at its own wavevectors."]}, "run_times": {"this_property": ["Drawing of randomly displaced supercells: 2 s on 4 vCPUs (Intel Xeon).", "r²SCAN+rVV10 single point, 104 runs: from 8 s (42 atoms, 6 k-points) to 33 s (70 atoms, 2×2×2 k-mesh) on 16 vCPUs, summing to 32 min.", "r²SCAN DFPT permittivity and Born charges with their ground state (14 atoms, 48 k-points, further k-points of its own for the field's response): 23 s on 16 vCPUs (AMD EPYC).", "phono3py and FourPhonon, phonon Boltzmann transport with three-phonon scattering and randomly sampled four-phonon processes, after a fit of force constants to given forces (14 atoms, 550 three-phonon q-points): 5.4 min on 16 vCPUs (AMD EPYC).", "Together these used 10 vCPU-hours."]}}